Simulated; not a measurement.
{"formula": "LaAu5Ga2Sn", "space_group": "P4/mmm", "property": "electric field gradients and quadrupole couplings", "method": {"name": "r²SCAN", "program": "dft", "known_error": "These runs use's own PAW data, which differ from the ground state's."}, "notes": ["The gradients are for atoms at rest. Vzz is the tensor's principal value of largest size. A coupling is the size of eQVzz/h, for the isotope's tabulated quadrupole moment Q (Stone, IAEA, INDC(NDS)-0833, 2021). A site's number counts its element's sites in the structure's order.", "Spin–orbit coupling is left out, which can move the gradients at and beside Au and Sn. In our tests it moved some heavy elements' by next to nothing, and Bi's in Bi₂Se₃ by over half."], "caution": "Some of these results are doubtful; see the notes after them.", "structure": {"cell": {"a": 4.543, "c": 8.788}, "sites": [["La", "1a", 0, 0, 0], ["Au", "1d", 0.5, 0.5, 0.5], ["Au", "4i", 0, 0.5, 0.2797], ["Ga", "2h", 0.5, 0.5, 0.1421], ["Sn", "1b", 0, 0, 0.5]], "relaxed_in": "r²SCAN", "starting_structure": "a calculated one from the Alexandria database"}, "values": {"sites": {"La": {"Vzz_1e21_V_per_m2": -1.88, "asymmetry": 0.0, "isotope": "139La", "quadrupole_coupling_size_MHz": 9.39, "highest_NQR_line_MHz": 2.01}, "Au1": {"Vzz_1e21_V_per_m2": -2.2, "asymmetry": 0.0, "Vzz_axis": "along c (towards a neighbouring Ga)", "isotope": "197Au", "quadrupole_coupling_size_MHz": 29.1, "highest_NQR_line_MHz": 14.6}, "Au2": {"Vzz_1e21_V_per_m2": 9.15, "asymmetry": 0.52, "Vzz_axis": "at right angles to c", "isotope": "197Au", "quadrupole_coupling_size_MHz": 121, "highest_NQR_line_MHz": 63.2}, "Ga": {"Vzz_1e21_V_per_m2": 1.51, "asymmetry": 0.0, "isotope": "69Ga", "quadrupole_coupling_size_MHz": 6.25, "highest_NQR_line_MHz": 3.13}, "Sn": {"Vzz_1e21_V_per_m2": -3.09, "asymmetry": 0.0}}}, "ground_state": {"method": "r²SCAN", "program": "dft", "energy_above_hull_meV_per_atom": 38, "magnetic_order": "none"}, "notes_on_the_results": {"notes": ["At Au1, a coarser mesh of k-points changes the gradient by 11%.", "By Löwdin's projections in the DFT code, Au1's d orbitals hold 9.73 electrons, and dxy + dx²−y² − (dxz + dyz)/2 − dz² is +0.01, with z along the axis of Vzz; Au2's d orbitals hold 9.65 electrons, and dxy + dx²−y² − (dxz + dyz)/2 − dz² is −0.05, with z along the axis of Vzz. These counts move charge from anions to cations, so they compare only between sites with like neighbours, and to about 0.03 electron. A positive imbalance makes Vzz more positive, but uneven p orbitals, which aren't counted, often outweigh it.", "The gradient at Au1 and Au2 is less sure than the known error says. Those of linear gold(I) were 11 to 38% too small, and those of square-planar gold(III) up to 1.9 mm/s off, most of all where the measured one is near zero.", "At La, Ga and Sn, a coarser mesh of k-points may change the gradient by up to a quarter, or by 0.04 × 10²¹ V/m² where it is small."]}, "run_times": {"this_property": ["r²SCAN single point with electric field gradients (9 atoms, 2,250 k-points): 95 s on 4 vCPUs (Intel Xeon).", "r²SCAN single point with electric field gradients on a coarser k-mesh as a check (9 atoms, 980 k-points): 42 s on 4 vCPUs (Intel Xeon).", "r²SCAN single point (9 atoms, 486 k-points): 21 s on 4 vCPUs (AMD EPYC).", "Together these used 11 vCPU-minutes."]}}